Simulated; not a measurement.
{"formula": "TiCoRhGe", "space_group": "F-43m", "property": "plasma frequency and Fermi velocity", "method": {"name": "r²SCAN", "program": "The DFT code and BoltzTraP2 26.3.1", "known_error": "In our tests on 28 metals, its plasma frequencies missed the measured ones by 13% in the median and were mostly too high, most of all in the magnets Fe and FeSn, at 1.7 and 2.6 times the measured."}, "notes": ["BoltzTraP2 interpolated the bands from 328 irreducible k-points. The sums over the Fermi surface are at 300 K, without spin–orbit coupling. The plasma frequency is Drude's, unscreened. All electrons are taken to have one mean free path λ, which isn't calculated. Correlations that make electrons heavier are left out.", "These are the figures of the magnetic order that is given, and can change much with that order.", "The remaining notes are on the crystal's structure and ground state.", "r²SCAN puts the magnetic metals Cr, Fe and Co too low in energy beside many of their compounds, so one that has been made can seem unstable, most of all where that element is among its competing phases.", "r²SCAN can give a metal moments that are too large, or that the real one lacks, and can choose the wrong order."], "caution": "Some of these results are doubtful; see the notes after them.", "values": {"plasma_frequency_eV": 0.95, "rms_fermi_velocity_1e5_m_per_s": 1.85, "resistivity_times_mean_free_path_1e-16_ohm_m2": 109, "spin_polarisation_of_current_percent": 100}, "structure": {"cell": {"a": 5.991}, "sites": [["Ti", "4a", 0, 0, 0], ["Co", "4c", 0.25, 0.25, 0.25], ["Rh", "4d", 0.75, 0.75, 0.75], ["Ge", "4b", 0.5, 0.5, 0.5]], "relaxed_in": "r²SCAN", "starting_structure": "a calculated one from the Open Quantum Materials Database"}, "ground_state": {"method": "r²SCAN", "program": "dft", "energy_above_hull_meV_per_atom": 34, "magnetic_order": "ferromagnetic"}, "notes_on_the_results": {"notes": ["The mean plasma frequency is 0.95 eV for the majority spin and 0.00 eV for the minority spin, which add in squares. In these sums the two spins have 0.13 and 0.00 states per eV and atom. With one relaxation time, the current's spin polarisation is 100%, in favour of the majority spin.", "In this method it has few carriers, whose number rests on a slight overlap of the bands, so these figures are only rough."]}, "run_times": {"this_property": ["r²SCAN single point with band energies, 5 runs (4 atoms, 16×16×16 k-mesh, spin-polarised): from 24 s (bands at 56 k-points) to 42 s (bands at 320 k-points) on 4 vCPUs (AMD EPYC), summing to 2.7 min.", "BoltzTraP2, band interpolation and Boltzmann transport, 3 runs (4 atoms, 6 bands): from 5 s (56 irreducible k-points) to 7 s (328 irreducible k-points) on 4 vCPUs (AMD EPYC), summing to 17 s.", "Together these used 12 vCPU-minutes."]}}